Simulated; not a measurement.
{"formula": "CaMgGe2O6", "space_group": "C2/c", "property": "effective masses", "method": {"name": "r²SCAN without spin–orbit coupling or phonons, as the bare bands' conductivity masses, averaged over each edge's carriers at 300 K", "program": "The DFT code and BoltzTraP2 26.3.1", "known_error": "In our tests against HSE06 with spin–orbit coupling, r²SCAN's mean masses were 8% off for the electrons of 12 semiconductors and 13% off for the holes of nine, which were mostly too light."}, "notes": ["A carrier's mass is the harmonic mean over directions.", "The distance to the next band is the least at one k-point, among the states within 0.1 eV of the edge.", "Coordinates of k are in the reciprocal axes of the conventional cell.", "The remaining notes are on the crystal's structure and ground state.", "A crystal with this formula and space group has been made, but this one began from another, predicted structure, and needn't have the same arrangement of atoms.", "The gap in r²SCAN is typically 20 to 30% too narrow, by our tests."], "values": {"electron_mass_mₑ": 0.42, "electron_masses_by_direction_mₑ": {"at 12° from c": 0.37, "at 12° from the normal to the bc plane": 0.44, "along b": 0.45}, "electron_density_of_states_mass_mₑ": 0.41, "effective_density_of_conduction_states_at_300_K_per_cm3": 6.6e+18, "conduction_bottom_at": "Γ", "distance_to_the_next_conduction_band_eV": 1.88, "hole_mass_mₑ": 2.6, "hole_masses_by_direction_mₑ": {"at 4° from [10−1]": 1.1, "along b": 6.4, "at 30° from the normal to the ab plane": 8.2}, "hole_density_of_states_mass_mₑ": 3.6, "effective_density_of_valence_states_at_300_K_per_cm3": 1.7e+20, "valence_top_at": "zone-boundary point k = (1, 0, 0)", "distance_to_the_next_valence_band_eV": 0.27}, "structure": {"cell": {"a": 9.822, "b": 9.624, "c": 5.257, "beta": 99.75}, "sites": [["Ca", "4e", 0, 0.0988, 0.25], ["Mg", "4e", 0, 0.7221, 0.25], ["Ge", "8f", 0.1973, 0.4098, 0.2764], ["O", "8f", 0.1113, 0.2781, 0.1023], ["O", "8f", 0.1238, 0.1036, 0.6614], ["O", "8f", 0.1467, 0.4329, 0.5918]], "relaxed_in": "r²SCAN", "starting_structure": "a calculated one from the Alexandria database"}, "ground_state": {"method": "r²SCAN", "program": "dft", "energy_above_hull_meV_per_atom": 70, "magnetic_order": "none"}, "notes_on_the_results": {"notes": ["The remaining notes are on the crystal's structure and ground state.", "The crystal lies 70 meV per atom above another structure of this formula, one from OQMD in space group C2/c too but with its atoms arranged differently."]}, "run_times": {"this_property": ["r²SCAN single point with band energies, 5 runs (20 atoms, 40 k-points): from 9 s (bands at 76 k-points) to 31 s (bands at 302 k-points) on 16 vCPUs (AMD EPYC), summing to 92 s.", "BoltzTraP2, band interpolation and Boltzmann transport (20 atoms, 3 bands, 609 irreducible k-points): 9 s on 4 vCPUs (AMD EPYC).", "Together these used 25 vCPU-minutes."]}}